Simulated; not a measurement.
{"series": "Fe on Zr's site in different crystals", "what_changes": "the host, in order of its band gap", "about": "These values are gathered from the members' own records, and the series may have further members that aren't given here. A pair of members is compared in the methods that have both. The methods disagree on it if two put it in opposite orders, each by more than any stated margin, and it's otherwise too close to tell if one is within that margin. Signs are counted likewise. A percentage is null where the mean size is within the margin. Agreement between methods doesn't show that they're right.", "quantities": [{"quantity": "the donor level, at which it stops being positive, in eV below the conduction-band bottom", "methods_and_checks": ["Each member is one guest atom in a supercell at one k-point, corrected for the cell's size, and usually by a larger cell in r²SCAN, which in narrow gaps has four. With VASP its structures were searched for in PBEsol and relaxed in r²SCAN, with rVV10 where that is named. The hybrids HSE06 and DD-RSH-CAM, in our DFT code, start mainly from those and from each other's, and r²SCAN's levels are set against HSE06's band edges, so the three aren't independent. Spin–orbit coupling is left out. Where an element has several sites, members may be on different ones. A value that isn't settled is left out, and the members' own records have further doubts. On 104 measured levels r²SCAN was 14% of the gap off on average, which passed our mark. It missed on 3d metals on a site and in Ge. On 105 measured levels HSE06 was 13% of the gap off on average, which passed our mark. It missed on 3d metals on a site, on interstitials and in Ge. On 98 measured levels DD-RSH-CAM was 16% of the gap off on average, which passed our mark. It missed on 3d metals on a site, on interstitials, in Ge, on single acceptors, on interstitial hydrogen and on 3d metals. The tests of the method as it's run here weren't blind: the calculation, and our rules for which values count, were refined after results on those cases had been seen, though nothing was fitted to them. In earlier blind tests against measurement, all three passed our mark on hydrogen and missed it on single donors, and r²SCAN passed it on 3d metals and missed it on single acceptors. A level in the gap is never negative, so the tally of signs says nothing here."], "members": [{"member": "Pb2ZrTiO6 (R3m)", "note": "It is (+1/−1) in r²SCAN and HSE06. It is (+2/−1) in DD-RSH-CAM.", "r²SCAN": 2.91, "HSE06": 3.48, "DD-RSH-CAM": 3.93}, {"member": "PbZrO3 (Pbam)", "note": "It is (+3/−1) in HSE06. It isn't settled in DD-RSH-CAM. The host is probably unstable at 0 K.", "r²SCAN": 3.18, "HSE06": 3.66}, {"member": "ZrO2 (P2_1/c)", "note": "It is (+2/0) in HSE06.", "r²SCAN": 4.05, "HSE06": 4.67, "DD-RSH-CAM": 4.99}, {"member": "HfZrO4 (P-1)", "note": "It is (+2/−1) in HSE06. It is (+2/0) in DD-RSH-CAM.", "r²SCAN": 4.32, "HSE06": 4.57, "DD-RSH-CAM": 5.08}, {"member": "ZrO2 (Pca2_1)", "note": "It isn't settled in HSE06 and DD-RSH-CAM. At a charge of +5 the larger supercell gave no usable energy for its lowest state.", "r²SCAN": 4.25}, {"member": "HfZrO4 (P2_1)", "note": "It isn't settled in HSE06 and DD-RSH-CAM. At a charge of +5 the larger supercell gave no usable energy for its lowest state.", "r²SCAN": 4.5}, {"member": "ZrO2 (P4_2/nmc)", "note": "It isn't settled in HSE06 and DD-RSH-CAM. At a charge of −4 the larger supercell gave no usable energy for its lowest state.", "r²SCAN": 4.27}], "agreement": {"margin": 0.05, "all methods": {"on_each_member's_sign": {"agree": 4, "disagree": 0}, "on_each_pair's_order": {"agree": 5, "disagree": 1}}, "HSE06 against r²SCAN": {"on_each_member's_sign": {"agree": 4, "disagree": 0}, "on_each_pair's_order": {"agree": 5, "disagree": 1}, "mean_difference": 0.48, "mean_absolute_difference_as_percent_of_the_mean_size": 13.3, "mean_absolute_difference_in_changes_between_members_as_percent_of_their_mean_size": 23.5}, "DD-RSH-CAM against r²SCAN": {"on_each_member's_sign": {"agree": 3, "disagree": 0}, "on_each_pair's_order": {"agree": 3, "disagree": 0}, "mean_difference": 0.907, "mean_absolute_difference_as_percent_of_the_mean_size": 24.1, "mean_absolute_difference_in_changes_between_members_as_percent_of_their_mean_size": 18.4}}}, {"quantity": "the acceptor level, at which it turns negative, in eV above the valence-band top", "methods_and_checks": ["Each member is one guest atom in a supercell at one k-point, corrected for the cell's size, and usually by a larger cell in r²SCAN, which in narrow gaps has four. With VASP its structures were searched for in PBEsol and relaxed in r²SCAN, with rVV10 where that is named. The hybrids HSE06 and DD-RSH-CAM, in our DFT code, start mainly from those and from each other's, and r²SCAN's levels are set against HSE06's band edges, so the three aren't independent. Spin–orbit coupling is left out. Where an element has several sites, members may be on different ones. A value that isn't settled is left out, and the members' own records have further doubts. On 104 measured levels r²SCAN was 14% of the gap off on average, which passed our mark. It missed on 3d metals on a site and in Ge. On 105 measured levels HSE06 was 13% of the gap off on average, which passed our mark. It missed on 3d metals on a site, on interstitials and in Ge. On 98 measured levels DD-RSH-CAM was 16% of the gap off on average, which passed our mark. It missed on 3d metals on a site, on interstitials, in Ge, on single acceptors, on interstitial hydrogen and on 3d metals. The tests of the method as it's run here weren't blind: the calculation, and our rules for which values count, were refined after results on those cases had been seen, though nothing was fitted to them. In earlier blind tests against measurement, all three passed our mark on hydrogen and missed it on single donors, and r²SCAN passed it on 3d metals and missed it on single acceptors. A level in the gap is never negative, so the tally of signs says nothing here."], "members": [{"member": "Pb2ZrTiO6 (R3m)", "note": "It is (+1/−1) in r²SCAN and HSE06. It is (+2/−1) in DD-RSH-CAM.", "r²SCAN": 0.97, "HSE06": 0.44, "DD-RSH-CAM": 0.49}, {"member": "PbZrO3 (Pbam)", "note": "It is (+3/−1) in HSE06. It isn't settled in DD-RSH-CAM. The host is probably unstable at 0 K.", "r²SCAN": 0.84, "HSE06": 0.27}, {"member": "ZrO2 (P2_1/c)", "r²SCAN": 1.29, "HSE06": 0.75, "DD-RSH-CAM": 1.55}, {"member": "HfZrO4 (P-1)", "note": "It is (+2/−1) in HSE06.", "r²SCAN": 1.21, "HSE06": 0.88, "DD-RSH-CAM": 1.55}, {"member": "ZrO2 (Pca2_1)", "note": "It isn't settled in DD-RSH-CAM. At a charge of +5 the larger supercell gave no usable energy for its lowest state.", "r²SCAN": 1.39, "HSE06": 0.87}, {"member": "HfZrO4 (P2_1)", "note": "It isn't settled in DD-RSH-CAM. At a charge of +5 the larger supercell gave no usable energy for its lowest state.", "r²SCAN": 1.3, "HSE06": 0.86}, {"member": "ZrO2 (P4_2/nmc)", "note": "It isn't settled in HSE06 and DD-RSH-CAM. At a charge of −4 the larger supercell gave no usable energy for its lowest state.", "r²SCAN": 1.52}], "agreement": {"margin": 0.05, "all methods": {"on_each_member's_sign": {"agree": 6, "disagree": 0}, "on_each_pair's_order": {"agree": 10, "disagree": 1, "too_close_to_tell": 4}}, "HSE06 against r²SCAN": {"on_each_member's_sign": {"agree": 6, "disagree": 0}, "on_each_pair's_order": {"agree": 10, "disagree": 1, "too_close_to_tell": 4}, "mean_difference": -0.488, "mean_absolute_difference_as_percent_of_the_mean_size": 41.9, "mean_absolute_difference_in_changes_between_members_as_percent_of_their_mean_size": 39.5}, "DD-RSH-CAM against r²SCAN": {"on_each_member's_sign": {"agree": 3, "disagree": 0}, "on_each_pair's_order": {"agree": 2, "disagree": 0, "too_close_to_tell": 1}, "mean_difference": 0.04, "mean_absolute_difference_as_percent_of_the_mean_size": 31.1, "mean_absolute_difference_in_changes_between_members_as_percent_of_their_mean_size": 256.2}}}, {"quantity": "formation energy from the elements at 0 K, with the Fermi level in mid-gap, in eV", "methods_and_checks": ["The guest comes from its element at 0 K, and any atom that it replaces returns to its own, so no compound limits their chemical potentials. The Fermi level is in the middle of HSE06's gap, and each method has its own lowest charge there. The elements have r²SCAN's structures and magnetic orders in each method, but for weak moments and moves worth under 0.05 eV, and any change that r²SCAN found in a larger supercell is added in each. Unless it's noted otherwise, the r²SCAN and rev-vdW-DF2 values are VASP's, shifted by our DFT code's difference from it on single points in r²SCAN. The HSE06 value comes from the same code and supercells as its levels, with no dispersion forces. The rev-vdW-DF2 value comes from single points in VASP on r²SCAN's structures and spins, at each charge within 0.5 eV of the lowest in r²SCAN. HSE06's and rev-vdW-DF2's formation energies haven't been checked against measurements."], "members": [{"member": "Pb2ZrTiO6 (R3m)", "note": "HSE06's value rests on elemental Fe and Zr, and a hybrid is poorly suited to a magnetic metal.", "r²SCAN": 6.12, "HSE06": 5.6, "rev-vdW-DF2": 6.37}, {"member": "PbZrO3 (Pbam)", "note": "HSE06's value rests on elemental Fe and Zr, and a hybrid is poorly suited to a magnetic metal. The host is probably unstable at 0 K.", "r²SCAN": 6.49, "HSE06": 5.88, "rev-vdW-DF2": 6.76}, {"member": "ZrO2 (P2_1/c)", "note": "HSE06's value rests on elemental Fe and Zr, and a hybrid is poorly suited to a magnetic metal.", "r²SCAN": 7.22, "HSE06": 6.64, "rev-vdW-DF2": 7.42}, {"member": "HfZrO4 (P-1)", "note": "HSE06's value rests on elemental Fe and Zr, and a hybrid is poorly suited to a magnetic metal.", "r²SCAN": 7.12, "HSE06": 6.54, "rev-vdW-DF2": 7.35}, {"member": "ZrO2 (Pca2_1)", "note": "HSE06's value rests on elemental Fe and Zr, and a hybrid is poorly suited to a magnetic metal. At a charge of +5 the larger supercell gave no usable energy for its lowest state.", "r²SCAN": 7.0, "HSE06": 6.4, "rev-vdW-DF2": 7.21}, {"member": "HfZrO4 (P2_1)", "note": "At a charge of +5 the larger supercell gave no usable energy for its lowest state.", "r²SCAN": 6.89, "rev-vdW-DF2": 7.15}, {"member": "ZrO2 (P4_2/nmc)", "note": "At a charge of −4 the larger supercell gave no usable energy for its lowest state.", "r²SCAN": 6.94, "rev-vdW-DF2": 7.17}], "agreement": {"margin": 0.1, "all methods": {"on_each_member's_sign": {"agree": 7, "disagree": 0}, "on_each_pair's_order": {"agree": 17, "disagree": 0, "too_close_to_tell": 4}}, "rev-vdW-DF2 against r²SCAN": {"on_each_member's_sign": {"agree": 7, "disagree": 0}, "on_each_pair's_order": {"agree": 17, "disagree": 0, "too_close_to_tell": 4}, "mean_difference": 0.236, "mean_absolute_difference_as_percent_of_the_mean_size": 3.5, "mean_absolute_difference_in_changes_between_members_as_percent_of_their_mean_size": 7.1}, "HSE06 against r²SCAN": {"on_each_member's_sign": {"agree": 5, "disagree": 0}, "on_each_pair's_order": {"agree": 9, "disagree": 0, "too_close_to_tell": 1}, "mean_difference": -0.578, "mean_absolute_difference_as_percent_of_the_mean_size": 8.5, "mean_absolute_difference_in_changes_between_members_as_percent_of_their_mean_size": 7.1}}}]}